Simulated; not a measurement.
{"material": "Li in Ag", "family": "solutes and stacking faults in silver and gold", "design": {"metal": "Ag", "solute": "Li"}, "subject": "A solute's effect on the intrinsic stacking fault of an fcc metal", "method": "The DFT code: r²SCAN with PAW at 420 eV and Gaussian smearing of 0.2 eV, extrapolated to none. Periodic stacks of six close-packed layers of four atoms, with and without an intrinsic fault, have their atoms relaxed in a fixed cell, on a mesh of 15×15×5 k-points, or 17×17×6 in Cu. A solute's volume comes from the stress in a cube of 108 atoms, which the learned potential PET-OMat relaxes first. It has 6×6×6 k-points, or 3×3×3 where a solute off centre leaves too little symmetry, which moved three solutes' volumes by 0.3 to 0.8 Å³. Solutes from Ti to Co, Nb to Ru and Ta to Os are given a starting spin. If PET-OMat finds that a rattle lowers any stack with the solute, all four start from its rattled minima. Those stacks, and the ones with spin in Ag or Au, have 11×11×4 k-points, or 13×13×5 in Cu.", "check_against_measurements": {"summary": "Six pure metals' faults were compared with the medians of electron microscopy's values (among them Cockayne 1971, Stobbs 1971, Jenkins 1972, Carter 1977, Mills 1989 and Balk 2001), and the ratio between two of them was about 30% off. Five solutes' slopes were 1.6 mJ/m² off for each at.%, against 2.7 for predicting no change: Sn in Ag (Ruff 1967), and in Cu, where ours were all steeper, Al (Carter 1977 and others), Mn (Phil. Mag. A 56, 161, 1987), Zn (Howie 1961) and Ge (J. Phys. Soc. Japan 18 Suppl. II, 118, 1963), the last two being single alloys of 8 to 10 at.% that we set against other studies' pure Cu. A sixth, Mg in Al (Kritzinger 1967), whose measured change is within its own error, was missed by 36. Those slopes took the pure metal as the zero. After tests in thicker stacks the third layer replaced it, and the same five are then 0.95 mJ/m² off, which is no fresh test. Differences between solutes were tested only within Cu, while nothing checks a solute in Au or the added volume.", "properties": {"slope of the stacking-fault energy": {"bar": "missed, with an error of 1.6 mJ/m² on five solutes in Cu and Ag, which is just at the bar and beats the 2.7 of predicting no change, though counting an imprecise measurement in Al would make both about 15, and the slope's zero has since been changed", "least_change_taken_as_resolved": "2.4 mJ/m² per at.%"}}}, "limits": "All is at 0 K. The solute takes the place of a metal atom and lies at random, so it doesn't gather at the fault, and whether it would dissolve or precipitate isn't tested. Each solute has six images of itself two bond lengths away in its layer, with their spins parallel. The third layer is the slope's zero, which leaves out whatever the solute does from afar, as by swelling the lattice. For six solutes in Cu, five of them picked since their third layer lay far from the pure metal's value, stacks of twelve layers gave slopes within 1.0 mJ/m² of these with their own farthest layer as the zero, and within 2.6 with the pure metal as the zero. All four slopes that were checked in Cu were 0.4 to 1.2 mJ/m² too negative, so the sign of a slope smaller than that is unsure. A solute with spin starts from one state in each cell, and no lower one is sought. In the DFT code, another start lowered the unrelaxed stack with the solute beside the fault by 0.04 to 0.06 eV for Ti in Ag, by 0.02 for V in Au, and by under 0.01 for six other pairs. There 0.01 eV is 0.4 mJ/m² in the slope, so the sign of Ti's in Ag is unsure.", "values": [{"property": "volume that one dissolved atom adds", "value": -2.416, "unit": "Å³"}, {"property": "stacking-fault energy of the pure metal", "value": 18.212, "unit": "mJ/m²"}, {"property": "slope of the stacking-fault energy", "value": -0.189, "unit": "mJ/m² per at.%"}], "report": "Ag is fcc here, with a = 4.105 Å and a bulk modulus of 102 GPa.\nIn the grain, Li (in place of one Ag, 12 neighbours at 2.88 Å and the next at 4.09) changes the volume by -2.42 Å³, or -14% of one Ag atom's. The learned potential PET-OMat relaxed that cell, and r²SCAN's forces on it were too small to ask for a further step.\nAt 0 K, the intrinsic stacking fault of pure Ag costs 18.2 mJ/m². With Li as a quarter of the first, second or third layer from the fault, it costs 15.8, 17.9 or 18.0. In so thin a stack the solute's images can shift all three alike, so the third is taken as the zero. A random solution has the first two's differences from it on both sides of the fault, so each at.% changes the fault's energy by -0.19 mJ/m².", "cells": [{"cell": "clean grain", "dft_version": "0.2.0", "k_mesh": [6, 6, 6], "energy_eV": -821225.5032094361, "stress_GPa": [[0.0319, -0.0, 0.0], [-0.0, 0.0319, -0.0], [0.0, -0.0, 0.0319]], "total_site_moment_bohr_magnetons": 0.0, "start_made_by": "the ideal lattice", "start_angstrom": {"symbols": ["Ag", "Ag", "Ag", "Ag", "Ag", "Ag", "Ag", "Ag", "Ag", "Ag", "Ag", "Ag", "Ag", "Ag", "Ag", "Ag", "Ag", "Ag", "Ag", "Ag", "Ag", "Ag", "Ag", "Ag", "Ag", "Ag", "Ag", "Ag", "Ag", "Ag", "Ag", "Ag", "Ag", "Ag", "Ag", "Ag", "Ag", "Ag", "Ag", "Ag", "Ag", "Ag", "Ag", "Ag", "Ag", "Ag", "Ag", "Ag", "Ag", "Ag", "Ag", "Ag", "Ag", "Ag", "Ag", "Ag", "Ag", "Ag", "Ag", "Ag", "Ag", "Ag", "Ag", "Ag", "Ag", "Ag", "Ag", "Ag", "Ag", "Ag", "Ag", "Ag", "Ag", "Ag", "Ag", "Ag", "Ag", "Ag", "Ag", "Ag", "Ag", "Ag", "Ag", "Ag", "Ag", "Ag", "Ag", "Ag", "Ag", "Ag", "Ag", "Ag", "Ag", "Ag", "Ag", "Ag", "Ag", "Ag", "Ag", "Ag", "Ag", "Ag", "Ag", "Ag", "Ag", "Ag", "Ag", "Ag"], "cell": [[12.3144, 0.0, 0.0], [0.0, 12.3144, 0.0], [0.0, 0.0, 12.3144]], "positions": [[0.0, 0.0, 0.0], [0.0, 2.0524, 2.0524], [2.0524, 0.0, 2.0524], [2.0524, 2.0524, 0.0], [0.0, 0.0, 4.1048], [0.0, 2.0524, 6.1572], [2.0524, 0.0, 6.1572], [2.0524, 2.0524, 4.1048], [0.0, 0.0, 8.2096], [0.0, 2.0524, 10.262], [2.0524, 0.0, 10.262], [2.0524, 2.0524, 8.2096], [0.0, 4.1048, 0.0], [0.0, 6.1572, 2.0524], [2.0524, 4.1048, 2.0524], [2.0524, 6.1572, 0.0], [0.0, 4.1048, 4.1048], [0.0, 6.1572, 6.1572], [2.0524, 4.1048, 6.1572], [2.0524, 6.1572, 4.1048], [0.0, 4.1048, 8.2096], [0.0, 6.1572, 10.262], [2.0524, 4.1048, 10.262], [2.0524, 6.1572, 8.2096], [0.0, 8.2096, 0.0], [0.0, 10.262, 2.0524], [2.0524, 8.2096, 2.0524], [2.0524, 10.262, 0.0], [0.0, 8.2096, 4.1048], [0.0, 10.262, 6.1572], [2.0524, 8.2096, 6.1572], [2.0524, 10.262, 4.1048], [0.0, 8.2096, 8.2096], [0.0, 10.262, 10.262], [2.0524, 8.2096, 10.262], [2.0524, 10.262, 8.2096], [4.1048, 0.0, 0.0], [4.1048, 2.0524, 2.0524], [6.1572, 0.0, 2.0524], [6.1572, 2.0524, 0.0], [4.1048, 0.0, 4.1048], [4.1048, 2.0524, 6.1572], [6.1572, 0.0, 6.1572], [6.1572, 2.0524, 4.1048], [4.1048, 0.0, 8.2096], [4.1048, 2.0524, 10.262], [6.1572, 0.0, 10.262], [6.1572, 2.0524, 8.2096], [4.1048, 4.1048, 0.0], [4.1048, 6.1572, 2.0524], [6.1572, 4.1048, 2.0524], [6.1572, 6.1572, 0.0], [4.1048, 4.1048, 4.1048], [4.1048, 6.1572, 6.1572], [6.1572, 4.1048, 6.1572], [6.1572, 6.1572, 4.1048], [4.1048, 4.1048, 8.2096], [4.1048, 6.1572, 10.262], [6.1572, 4.1048, 10.262], [6.1572, 6.1572, 8.2096], [4.1048, 8.2096, 0.0], [4.1048, 10.262, 2.0524], [6.1572, 8.2096, 2.0524], [6.1572, 10.262, 0.0], [4.1048, 8.2096, 4.1048], [4.1048, 10.262, 6.1572], [6.1572, 8.2096, 6.1572], [6.1572, 10.262, 4.1048], [4.1048, 8.2096, 8.2096], [4.1048, 10.262, 10.262], [6.1572, 8.2096, 10.262], [6.1572, 10.262, 8.2096], [8.2096, 0.0, 0.0], [8.2096, 2.0524, 2.0524], [10.262, 0.0, 2.0524], [10.262, 2.0524, 0.0], [8.2096, 0.0, 4.1048], [8.2096, 2.0524, 6.1572], [10.262, 0.0, 6.1572], [10.262, 2.0524, 4.1048], [8.2096, 0.0, 8.2096], [8.2096, 2.0524, 10.262], [10.262, 0.0, 10.262], [10.262, 2.0524, 8.2096], [8.2096, 4.1048, 0.0], [8.2096, 6.1572, 2.0524], [10.262, 4.1048, 2.0524], [10.262, 6.1572, 0.0], [8.2096, 4.1048, 4.1048], [8.2096, 6.1572, 6.1572], [10.262, 4.1048, 6.1572], [10.262, 6.1572, 4.1048], [8.2096, 4.1048, 8.2096], [8.2096, 6.1572, 10.262], [10.262, 4.1048, 10.262], [10.262, 6.1572, 8.2096], [8.2096, 8.2096, 0.0], [8.2096, 10.262, 2.0524], [10.262, 8.2096, 2.0524], [10.262, 10.262, 0.0], [8.2096, 8.2096, 4.1048], [8.2096, 10.262, 6.1572], [10.262, 8.2096, 6.1572], [10.262, 10.262, 4.1048], [8.2096, 8.2096, 8.2096], [8.2096, 10.262, 10.262], [10.262, 8.2096, 10.262], [10.262, 10.262, 8.2096]]}, "relaxed_by_dft_angstrom": {"symbols": ["Ag", "Ag", "Ag", "Ag", "Ag", "Ag", "Ag", "Ag", "Ag", "Ag", "Ag", "Ag", "Ag", "Ag", "Ag", "Ag", "Ag", "Ag", "Ag", "Ag", "Ag", "Ag", "Ag", "Ag", "Ag", "Ag", "Ag", "Ag", "Ag", "Ag", "Ag", "Ag", "Ag", "Ag", "Ag", "Ag", "Ag", "Ag", "Ag", "Ag", "Ag", "Ag", "Ag", "Ag", "Ag", "Ag", "Ag", "Ag", "Ag", "Ag", "Ag", "Ag", "Ag", "Ag", "Ag", "Ag", "Ag", "Ag", "Ag", "Ag", "Ag", "Ag", "Ag", "Ag", "Ag", "Ag", "Ag", "Ag", "Ag", "Ag", "Ag", "Ag", "Ag", "Ag", "Ag", "Ag", "Ag", "Ag", "Ag", "Ag", "Ag", "Ag", "Ag", "Ag", "Ag", "Ag", "Ag", "Ag", "Ag", "Ag", "Ag", "Ag", "Ag", "Ag", "Ag", "Ag", "Ag", "Ag", "Ag", "Ag", "Ag", "Ag", "Ag", "Ag", "Ag", "Ag", "Ag", "Ag"], "cell": [[12.3144, 0.0, 0.0], [0.0, 12.3144, 0.0], [0.0, 0.0, 12.3144]], "positions": [[0.0, 0.0, 0.0], [0.0, 2.0524, 2.0524], [2.0524, 0.0, 2.0524], [2.0524, 2.0524, 0.0], [0.0, 0.0, 4.1048], [0.0, 2.0524, 6.1572], [2.0524, 0.0, 6.1572], [2.0524, 2.0524, 4.1048], [0.0, 0.0, 8.2096], [0.0, 2.0524, 10.262], [2.0524, 0.0, 10.262], [2.0524, 2.0524, 8.2096], [0.0, 4.1048, 0.0], [0.0, 6.1572, 2.0524], [2.0524, 4.1048, 2.0524], [2.0524, 6.1572, 0.0], [0.0, 4.1048, 4.1048], [0.0, 6.1572, 6.1572], [2.0524, 4.1048, 6.1572], [2.0524, 6.1572, 4.1048], [0.0, 4.1048, 8.2096], [0.0, 6.1572, 10.262], [2.0524, 4.1048, 10.262], [2.0524, 6.1572, 8.2096], [0.0, 8.2096, 0.0], [0.0, 10.262, 2.0524], [2.0524, 8.2096, 2.0524], [2.0524, 10.262, 0.0], [0.0, 8.2096, 4.1048], [0.0, 10.262, 6.1572], [2.0524, 8.2096, 6.1572], [2.0524, 10.262, 4.1048], [0.0, 8.2096, 8.2096], [0.0, 10.262, 10.262], [2.0524, 8.2096, 10.262], [2.0524, 10.262, 8.2096], [4.1048, 0.0, 0.0], [4.1048, 2.0524, 2.0524], [6.1572, 0.0, 2.0524], [6.1572, 2.0524, 0.0], [4.1048, 0.0, 4.1048], [4.1048, 2.0524, 6.1572], [6.1572, 0.0, 6.1572], [6.1572, 2.0524, 4.1048], [4.1048, 0.0, 8.2096], [4.1048, 2.0524, 10.262], [6.1572, 0.0, 10.262], [6.1572, 2.0524, 8.2096], [4.1048, 4.1048, 0.0], [4.1048, 6.1572, 2.0524], [6.1572, 4.1048, 2.0524], [6.1572, 6.1572, 0.0], [4.1048, 4.1048, 4.1048], [4.1048, 6.1572, 6.1572], [6.1572, 4.1048, 6.1572], [6.1572, 6.1572, 4.1048], [4.1048, 4.1048, 8.2096], [4.1048, 6.1572, 10.262], [6.1572, 4.1048, 10.262], [6.1572, 6.1572, 8.2096], [4.1048, 8.2096, 0.0], [4.1048, 10.262, 2.0524], [6.1572, 8.2096, 2.0524], [6.1572, 10.262, 0.0], [4.1048, 8.2096, 4.1048], [4.1048, 10.262, 6.1572], [6.1572, 8.2096, 6.1572], [6.1572, 10.262, 4.1048], [4.1048, 8.2096, 8.2096], [4.1048, 10.262, 10.262], [6.1572, 8.2096, 10.262], [6.1572, 10.262, 8.2096], [8.2096, 0.0, 0.0], [8.2096, 2.0524, 2.0524], [10.262, 0.0, 2.0524], [10.262, 2.0524, 0.0], [8.2096, 0.0, 4.1048], [8.2096, 2.0524, 6.1572], [10.262, 0.0, 6.1572], [10.262, 2.0524, 4.1048], [8.2096, 0.0, 8.2096], [8.2096, 2.0524, 10.262], [10.262, 0.0, 10.262], [10.262, 2.0524, 8.2096], [8.2096, 4.1048, 0.0], [8.2096, 6.1572, 2.0524], [10.262, 4.1048, 2.0524], [10.262, 6.1572, 0.0], [8.2096, 4.1048, 4.1048], [8.2096, 6.1572, 6.1572], [10.262, 4.1048, 6.1572], [10.262, 6.1572, 4.1048], [8.2096, 4.1048, 8.2096], [8.2096, 6.1572, 10.262], [10.262, 4.1048, 10.262], [10.262, 6.1572, 8.2096], [8.2096, 8.2096, 0.0], [8.2096, 10.262, 2.0524], [10.262, 8.2096, 2.0524], [10.262, 10.262, 0.0], [8.2096, 8.2096, 4.1048], [8.2096, 10.262, 6.1572], [10.262, 8.2096, 6.1572], [10.262, 10.262, 4.1048], [8.2096, 8.2096, 8.2096], [8.2096, 10.262, 10.262], [10.262, 8.2096, 10.262], [10.262, 10.262, 8.2096]]}}, {"cell": "grain with one Li", "site": "in place of one Ag, 12 neighbours at 2.88 Å and the next at 4.09", "energy_from_the_grain_eV": 0.0, "k_mesh": [6, 6, 6], "energy_eV": -813827.1481689215, "stress_GPa": [[0.1641, -0.0, -0.0], [-0.0, 0.1641, -0.0], [-0.0, -0.0, 0.1641]], "total_site_moment_bohr_magnetons": 0.0, "start_made_by": "relaxation in the learned potential PET-OMat", "start_angstrom": {"symbols": ["Li", "Ag", "Ag", "Ag", "Ag", "Ag", "Ag", "Ag", "Ag", "Ag", "Ag", "Ag", "Ag", "Ag", "Ag", "Ag", "Ag", "Ag", "Ag", "Ag", "Ag", "Ag", "Ag", "Ag", "Ag", "Ag", "Ag", "Ag", "Ag", "Ag", "Ag", "Ag", "Ag", "Ag", "Ag", "Ag", "Ag", "Ag", "Ag", "Ag", "Ag", "Ag", "Ag", "Ag", "Ag", "Ag", "Ag", "Ag", "Ag", "Ag", "Ag", "Ag", "Ag", "Ag", "Ag", "Ag", "Ag", "Ag", "Ag", "Ag", "Ag", "Ag", "Ag", "Ag", "Ag", "Ag", "Ag", "Ag", "Ag", "Ag", "Ag", "Ag", "Ag", "Ag", "Ag", "Ag", "Ag", "Ag", "Ag", "Ag", "Ag", "Ag", "Ag", "Ag", "Ag", "Ag", "Ag", "Ag", "Ag", "Ag", "Ag", "Ag", "Ag", "Ag", "Ag", "Ag", "Ag", "Ag", "Ag", "Ag", "Ag", "Ag", "Ag", "Ag", "Ag", "Ag", "Ag", "Ag"], "cell": [[12.3144, 0.0, 0.0], [0.0, 12.3144, 0.0], [0.0, 0.0, 12.3144]], "positions": [[0.001141, 0.002503, 0.005775], [0.001141, 2.041777, 2.045049], [2.040416, 0.002503, 2.045049], [2.040416, 2.041777, 0.005775], [0.001141, 0.002503, 4.098462], [0.001141, 2.051205, 6.162975], [2.049843, 0.002503, 6.162975], [2.050964, 2.052326, 4.106562], [0.001141, 0.002503, 8.227488], [0.001141, 2.041777, 10.280901], [2.040416, 0.002503, 10.280901], [2.050964, 2.052326, 8.219389], [0.001141, 4.09519, 0.005775], [0.001141, 6.159703, 2.054477], [2.050964, 4.10329, 2.055598], [2.049843, 6.159703, 0.005775], [0.001141, 4.108449, 4.11172], [0.001141, 6.159703, 6.162975], [2.052849, 4.105291, 6.162975], [2.052849, 6.159703, 4.108563], [0.001141, 4.108449, 8.21423], [0.001141, 6.159703, 10.271473], [2.050964, 4.10329, 10.270353], [2.052849, 6.159703, 8.217387], [0.001141, 8.224216, 0.005775], [0.001141, 10.277629, 2.045049], [2.050964, 8.216117, 2.055598], [2.040416, 10.277629, 0.005775], [0.001141, 8.210958, 4.11172], [0.001141, 10.268201, 6.162975], [2.052849, 8.214115, 6.162975], [2.050964, 10.267081, 4.106562], [0.001141, 8.210958, 8.21423], [0.001141, 10.277629, 10.280901], [2.050964, 8.216117, 10.270353], [2.050964, 10.267081, 8.219389], [4.093829, 0.002503, 0.005775], [4.101928, 2.052326, 2.055598], [6.158341, 0.002503, 2.054477], [6.158341, 2.051205, 0.005775], [4.107087, 0.002503, 4.11172], [4.103929, 2.05421, 6.162975], [6.158341, 0.002503, 6.162975], [6.158341, 2.05421, 4.108563], [4.107087, 0.002503, 8.21423], [4.101928, 2.052326, 10.270353], [6.158341, 0.002503, 10.271473], [6.158341, 2.05421, 8.217387], [4.107087, 4.108449, 0.005775], [4.103929, 6.159703, 2.057482], [6.158341, 4.105291, 2.057482], [6.158341, 6.159703, 0.005775], [4.104007, 4.105369, 4.108641], [4.104973, 6.159703, 6.162975], [6.158341, 4.106334, 6.162975], [6.158341, 6.159703, 4.109606], [4.104007, 4.105369, 8.21731], [4.103929, 6.159703, 10.268468], [6.158341, 4.105291, 10.268468], [6.158341, 6.159703, 8.216344], [4.107087, 8.210958, 0.005775], [4.101928, 10.267081, 2.055598], [6.158341, 8.214115, 2.057482], [6.158341, 10.268201, 0.005775], [4.104007, 8.214038, 4.108641], [4.103929, 10.265196, 6.162975], [6.158341, 8.213072, 6.162975], [6.158341, 10.265196, 4.108563], [4.104007, 8.214038, 8.21731], [4.101928, 10.267081, 10.270353], [6.158341, 8.214115, 10.268468], [6.158341, 10.265196, 8.217387], [8.222854, 0.002503, 0.005775], [8.214755, 2.052326, 2.055598], [10.276267, 0.002503, 2.045049], [10.276267, 2.041777, 0.005775], [8.209596, 0.002503, 4.11172], [8.212754, 2.05421, 6.162975], [10.26684, 0.002503, 6.162975], [10.265719, 2.052326, 4.106562], [8.209596, 0.002503, 8.21423], [8.214755, 2.052326, 10.270353], [10.276267, 0.002503, 10.280901], [10.265719, 2.052326, 8.219389], [8.209596, 4.108449, 0.005775], [8.212754, 6.159703, 2.057482], [10.265719, 4.10329, 2.055598], [10.26684, 6.159703, 0.005775], [8.212676, 4.105369, 4.108641], [8.21171, 6.159703, 6.162975], [10.263834, 4.105291, 6.162975], [10.263834, 6.159703, 4.108563], [8.212676, 4.105369, 8.21731], [8.212754, 6.159703, 10.268468], [10.265719, 4.10329, 10.270353], [10.263834, 6.159703, 8.217387], [8.209596, 8.210958, 0.005775], [8.214755, 10.267081, 2.055598], [10.265719, 8.216117, 2.055598], [10.276267, 10.277629, 0.005775], [8.212676, 8.214038, 4.108641], [8.212754, 10.265196, 6.162975], [10.263834, 8.214115, 6.162975], [10.265719, 10.267081, 4.106562], [8.212676, 8.214038, 8.21731], [8.214755, 10.267081, 10.270353], [10.265719, 8.216117, 10.270353], [10.265719, 10.267081, 8.219389]]}, "relaxed_by_dft_angstrom": {"symbols": ["Li", "Ag", "Ag", "Ag", "Ag", "Ag", "Ag", "Ag", "Ag", "Ag", "Ag", "Ag", "Ag", "Ag", "Ag", "Ag", "Ag", "Ag", "Ag", "Ag", "Ag", "Ag", "Ag", "Ag", "Ag", "Ag", "Ag", "Ag", "Ag", "Ag", "Ag", "Ag", "Ag", "Ag", "Ag", "Ag", "Ag", "Ag", "Ag", "Ag", "Ag", "Ag", "Ag", "Ag", "Ag", "Ag", "Ag", "Ag", "Ag", "Ag", "Ag", "Ag", "Ag", "Ag", "Ag", "Ag", "Ag", "Ag", "Ag", "Ag", "Ag", "Ag", "Ag", "Ag", "Ag", "Ag", "Ag", "Ag", "Ag", "Ag", "Ag", "Ag", "Ag", "Ag", "Ag", "Ag", "Ag", "Ag", "Ag", "Ag", "Ag", "Ag", "Ag", "Ag", "Ag", "Ag", "Ag", "Ag", "Ag", "Ag", "Ag", "Ag", "Ag", "Ag", "Ag", "Ag", "Ag", "Ag", "Ag", "Ag", "Ag", "Ag", "Ag", "Ag", "Ag", "Ag", "Ag", "Ag"], "cell": [[12.3144, 0.0, 0.0], [0.0, 12.3144, 0.0], [0.0, 0.0, 12.3144]], "positions": [[0.001141, 0.002503, 0.005775], [0.001141, 2.041777, 2.045049], [2.040416, 0.002503, 2.045049], [2.040416, 2.041777, 0.005775], [0.001141, 0.002503, 4.098462], [0.001141, 2.051205, 6.162975], [2.049843, 0.002503, 6.162975], [2.050964, 2.052326, 4.106562], [0.001141, 0.002503, 8.227488], [0.001141, 2.041777, 10.280901], [2.040416, 0.002503, 10.280901], [2.050964, 2.052326, 8.219389], [0.001141, 4.09519, 0.005775], [0.001141, 6.159703, 2.054477], [2.050964, 4.10329, 2.055598], [2.049843, 6.159703, 0.005775], [0.001141, 4.108449, 4.11172], [0.001141, 6.159703, 6.162975], [2.052849, 4.105291, 6.162975], [2.052849, 6.159703, 4.108563], [0.001141, 4.108449, 8.21423], [0.001141, 6.159703, 10.271473], [2.050964, 4.10329, 10.270353], [2.052849, 6.159703, 8.217387], [0.001141, 8.224216, 0.005775], [0.001141, 10.277629, 2.045049], [2.050964, 8.216117, 2.055598], [2.040416, 10.277629, 0.005775], [0.001141, 8.210958, 4.11172], [0.001141, 10.268201, 6.162975], [2.052849, 8.214115, 6.162975], [2.050964, 10.267081, 4.106562], [0.001141, 8.210958, 8.21423], [0.001141, 10.277629, 10.280901], [2.050964, 8.216117, 10.270353], [2.050964, 10.267081, 8.219389], [4.093828, 0.002503, 0.005775], [4.101928, 2.052326, 2.055598], [6.158341, 0.002503, 2.054477], [6.158341, 2.051205, 0.005775], [4.107087, 0.002503, 4.11172], [4.103929, 2.05421, 6.162975], [6.158341, 0.002503, 6.162975], [6.158341, 2.05421, 4.108563], [4.107087, 0.002503, 8.21423], [4.101928, 2.052326, 10.270353], [6.158341, 0.002503, 10.271473], [6.158341, 2.05421, 8.217387], [4.107087, 4.108449, 0.005775], [4.103929, 6.159703, 2.057482], [6.158341, 4.105291, 2.057482], [6.158341, 6.159703, 0.005775], [4.104007, 4.105369, 4.108641], [4.104972, 6.159703, 6.162975], [6.158341, 4.106334, 6.162975], [6.158341, 6.159703, 4.109606], [4.104007, 4.105369, 8.21731], [4.103929, 6.159703, 10.268468], [6.158341, 4.105291, 10.268468], [6.158341, 6.159703, 8.216344], [4.107087, 8.210958, 0.005775], [4.101928, 10.267081, 2.055598], [6.158341, 8.214115, 2.057482], [6.158341, 10.268201, 0.005775], [4.104007, 8.214038, 4.108641], [4.103929, 10.265196, 6.162975], [6.158341, 8.213072, 6.162975], [6.158341, 10.265196, 4.108563], [4.104007, 8.214038, 8.21731], [4.101928, 10.267081, 10.270353], [6.158341, 8.214115, 10.268468], [6.158341, 10.265196, 8.217387], [8.222854, 0.002503, 0.005775], [8.214755, 2.052326, 2.055598], [10.276267, 0.002503, 2.045049], [10.276267, 2.041777, 0.005775], [8.209596, 0.002503, 4.11172], [8.212754, 2.05421, 6.162975], [10.26684, 0.002503, 6.162975], [10.265719, 2.052326, 4.106562], [8.209596, 0.002503, 8.21423], [8.214755, 2.052326, 10.270353], [10.276267, 0.002503, 10.280901], [10.265719, 2.052326, 8.219389], [8.209596, 4.108449, 0.005775], [8.212754, 6.159703, 2.057482], [10.265719, 4.10329, 2.055598], [10.26684, 6.159703, 0.005775], [8.212676, 4.105369, 4.108641], [8.21171, 6.159703, 6.162975], [10.263834, 4.105291, 6.162975], [10.263834, 6.159703, 4.108563], [8.212676, 4.105369, 8.21731], [8.212754, 6.159703, 10.268468], [10.265719, 4.10329, 10.270353], [10.263834, 6.159703, 8.217387], [8.209596, 8.210958, 0.005775], [8.214755, 10.267081, 2.055598], [10.265719, 8.216117, 2.055598], [10.276267, 10.277629, 0.005775], [8.212676, 8.214038, 4.108641], [8.212754, 10.265196, 6.162975], [10.263834, 8.214115, 6.162975], [10.265719, 10.267081, 4.106562], [8.212676, 8.214038, 8.21731], [8.214755, 10.267081, 10.270353], [10.265719, 8.216117, 10.270353], [10.265719, 10.267081, 8.219389]]}}, {"cell": "close-packed stack, pure, with no fault", "dft_version": "0.2.0", "k_mesh": [15, 15, 5], "energy_eV": -182494.56517566176, "stress_GPa": [[0.1023, 0.0, 0.0], [0.0, 0.1023, 0.0], [0.0, 0.0, -0.0302]], "total_site_moment_bohr_magnetons": 0.0, "start_made_by": "the ideal lattice", "start_angstrom": {"symbols": ["Ag", "Ag", "Ag", "Ag", "Ag", "Ag", "Ag", "Ag", "Ag", "Ag", "Ag", "Ag", "Ag", "Ag", "Ag", "Ag", "Ag", "Ag", "Ag", "Ag", "Ag", "Ag", "Ag", "Ag"], "cell": [[5.805347, -0.0, 0.0], [2.902673, 5.027578, 0.0], [0.0, 0.0, 14.220137]], "positions": [[0.0, 0.0, 0.0], [1.451337, 2.513789, 0.0], [2.902673, -0.0, 0.0], [4.35401, 2.513789, 0.0], [1.451337, 0.83793, 2.370023], [2.902673, 3.351718, 2.370023], [4.35401, 0.83793, 2.370023], [5.805347, 3.351718, 2.370023], [2.902673, 1.675859, 4.740046], [4.35401, 4.189648, 4.740046], [5.805347, 1.675859, 4.740046], [7.256683, 4.189648, 4.740046], [4.35401, 2.513789, 7.110069], [2.902673, 0.0, 7.110069], [1.451337, 2.513789, 7.110069], [-0.0, 0.0, 7.110069], [5.805347, 3.351718, 9.480091], [4.35401, 0.83793, 9.480091], [2.902673, 3.351718, 9.480091], [1.451337, 0.83793, 9.480091], [7.256683, 4.189648, 11.850114], [5.805347, 1.675859, 11.850114], [4.35401, 4.189648, 11.850114], [2.902673, 1.675859, 11.850114]]}, "relaxed_by_dft_angstrom": {"symbols": ["Ag", "Ag", "Ag", "Ag", "Ag", "Ag", "Ag", "Ag", "Ag", "Ag", "Ag", "Ag", "Ag", "Ag", "Ag", "Ag", "Ag", "Ag", "Ag", "Ag", "Ag", "Ag", "Ag", "Ag"], "cell": [[5.805347, 0.0, 0.0], [2.902673, 5.027578, 0.0], [0.0, 0.0, 14.220137]], "positions": [[-0.0, -0.0, 0.0], [1.451336, 2.513789, 0.0], [2.902674, -0.0, 0.0], [4.35401, 2.513789, 0.0], [1.451337, 0.837929, 2.370023], [2.902673, 3.351718, 2.370023], [4.35401, 0.837929, 2.370023], [5.805347, 3.351718, 2.370023], [2.902673, 1.675859, 4.740046], [4.35401, 4.189648, 4.740046], [5.805347, 1.675859, 4.740046], [7.256683, 4.189648, 4.740046], [4.35401, 2.513789, 7.110069], [2.902674, -0.0, 7.110069], [1.451336, 2.513789, 7.110069], [-0.0, -0.0, 7.110069], [5.805347, 3.351718, 9.480091], [4.35401, 0.837929, 9.480091], [2.902673, 3.351718, 9.480091], [1.451337, 0.837929, 9.480091], [7.256683, 4.189648, 11.850114], [5.805347, 1.675859, 11.850114], [4.35401, 4.189648, 11.850114], [2.902673, 1.675859, 11.850114]]}}, {"cell": "close-packed stack, pure, with a fault", "dft_version": "0.2.0", "k_mesh": [15, 15, 5], "energy_eV": -182494.53199913597, "stress_GPa": [[0.1084, -0.0008, 0.0215], [-0.0008, 0.1075, -0.0124], [0.0215, -0.0124, -0.2204]], "total_site_moment_bohr_magnetons": 0.0, "start_made_by": "the ideal lattice", "start_angstrom": {"symbols": ["Ag", "Ag", "Ag", "Ag", "Ag", "Ag", "Ag", "Ag", "Ag", "Ag", "Ag", "Ag", "Ag", "Ag", "Ag", "Ag", "Ag", "Ag", "Ag", "Ag", "Ag", "Ag", "Ag", "Ag"], "cell": [[5.805347, -0.0, 0.0], [2.902673, 5.027578, 0.0], [-1.451337, 0.83793, 14.220137]], "positions": [[0.0, 0.0, 0.0], [1.451337, 2.513789, 0.0], [2.902673, -0.0, 0.0], [4.35401, 2.513789, 0.0], [1.451337, 0.83793, 2.370023], [2.902673, 3.351718, 2.370023], [4.35401, 0.83793, 2.370023], [5.805347, 3.351718, 2.370023], [2.902673, 1.675859, 4.740046], [4.35401, 4.189648, 4.740046], [5.805347, 1.675859, 4.740046], [7.256683, 4.189648, 4.740046], [4.35401, 2.513789, 7.110069], [5.805347, 5.027578, 7.110069], [1.451337, 2.513789, 7.110069], [2.902673, 5.027578, 7.110069], [5.805347, 3.351718, 9.480091], [4.35401, 0.83793, 9.480091], [2.902673, 3.351718, 9.480091], [1.451337, 0.83793, 9.480091], [1.451337, 4.189648, 11.850114], [0.0, 1.675859, 11.850114], [4.35401, 4.189648, 11.850114], [2.902673, 1.675859, 11.850114]]}, "relaxed_by_dft_angstrom": {"symbols": ["Ag", "Ag", "Ag", "Ag", "Ag", "Ag", "Ag", "Ag", "Ag", "Ag", "Ag", "Ag", "Ag", "Ag", "Ag", "Ag", "Ag", "Ag", "Ag", "Ag", "Ag", "Ag", "Ag", "Ag"], "cell": [[5.805347, 0.0, 0.0], [2.902673, 5.027578, 0.0], [-1.451337, 0.83793, 14.220137]], "positions": [[-0.00011, 6.3e-05, 0.003446], [1.451227, 2.513852, 0.003446], [2.902564, 6.3e-05, 0.003446], [4.3539, 2.513852, 0.003446], [1.451288, 0.837958, 2.375123], [2.902624, 3.351747, 2.375123], [4.353961, 0.837958, 2.375123], [5.805298, 3.351747, 2.375123], [2.902654, 1.67587, 4.741737], [4.353991, 4.189659, 4.741737], [5.805328, 1.67587, 4.741737], [7.256664, 4.189659, 4.741737], [4.354029, 2.513778, 7.108378], [5.805366, 5.027567, 7.108378], [1.451356, 2.513778, 7.108378], [2.902692, 5.027567, 7.108378], [5.805396, 3.35169, 9.474992], [4.354059, 0.837901, 9.474992], [2.902722, 3.35169, 9.474992], [1.451386, 0.837901, 9.474992], [1.451446, 4.189585, 11.846668], [0.00011, 1.675796, 11.846668], [4.35412, 4.189585, 11.846668], [2.902783, 1.675796, 11.846668]]}}, {"cell": "close-packed stack, one Li, with no fault", "k_mesh": [15, 15, 5], "energy_eV": -175096.1984749675, "stress_GPa": [[0.1015, -0.0, 0.0], [-0.0, 0.1015, 0.0], [0.0, 0.0, -0.0494]], "total_site_moment_bohr_magnetons": 0.0, "start_made_by": "the ideal lattice", "start_angstrom": {"symbols": ["Li", "Ag", "Ag", "Ag", "Ag", "Ag", "Ag", "Ag", "Ag", "Ag", "Ag", "Ag", "Ag", "Ag", "Ag", "Ag", "Ag", "Ag", "Ag", "Ag", "Ag", "Ag", "Ag", "Ag"], "cell": [[5.794033, 0.0, -0.0], [2.897016, 5.01778, -0.0], [0.0, 0.0, 14.192424]], "positions": [[0.0, 0.0, 0.0], [1.448508, 2.50889, -0.0], [2.897016, 0.0, -0.0], [4.345525, 2.50889, -0.0], [1.448508, 0.836297, 2.365404], [2.897016, 3.345186, 2.365404], [4.345525, 0.836297, 2.365404], [5.794033, 3.345186, 2.365404], [2.897016, 1.672593, 4.730808], [4.345525, 4.181483, 4.730808], [5.794033, 1.672593, 4.730808], [7.242541, 4.181483, 4.730808], [4.345525, 2.50889, 7.096212], [2.897016, 0.0, 7.096212], [1.448508, 2.50889, 7.096212], [-0.0, 0.0, 7.096212], [5.794033, 3.345186, 9.461616], [4.345525, 0.836297, 9.461616], [2.897016, 3.345186, 9.461616], [1.448508, 0.836297, 9.461616], [7.242541, 4.181483, 11.82702], [5.794033, 1.672593, 11.82702], [4.345525, 4.181483, 11.82702], [2.897016, 1.672593, 11.82702]]}, "relaxed_by_dft_angstrom": {"symbols": ["Li", "Ag", "Ag", "Ag", "Ag", "Ag", "Ag", "Ag", "Ag", "Ag", "Ag", "Ag", "Ag", "Ag", "Ag", "Ag", "Ag", "Ag", "Ag", "Ag", "Ag", "Ag", "Ag", "Ag"], "cell": [[5.794033, 0.0, 0.0], [2.897016, 5.01778, 0.0], [0.0, 0.0, 14.192424]], "positions": [[0.0, -0.0, -0.0], [1.448508, 2.50889, -0.0], [2.897017, -0.0, -0.0], [4.345525, 2.50889, -0.0], [1.442199, 0.832654, 2.344231], [2.897016, 3.352471, 2.344231], [4.351834, 0.832654, 2.344231], [5.794033, 3.345186, 2.34417], [2.897016, 1.672593, 4.73232], [4.345875, 4.18128, 4.720622], [5.794033, 1.672999, 4.720622], [7.24219, 4.18128, 4.720622], [4.345525, 2.50889, 7.096212], [2.897017, -0.0, 7.096212], [1.448508, 2.50889, 7.096212], [0.0, -0.0, 7.096212], [5.794033, 3.345186, 9.460104], [4.345174, 0.836499, 9.471802], [2.897016, 3.344781, 9.471802], [1.448859, 0.836499, 9.471802], [7.24885, 4.185126, 11.848193], [5.794033, 1.665308, 11.848193], [4.339216, 4.185126, 11.848193], [2.897016, 1.672593, 11.848254]]}}, {"cell": "close-packed stack, one Li in layer 1 from a fault", "k_mesh": [15, 15, 5], "energy_eV": -175096.16988442373, "stress_GPa": [[0.0963, -0.0006, 0.0182], [-0.0006, 0.0956, -0.0105], [0.0182, -0.0105, -0.1953]], "total_site_moment_bohr_magnetons": 0.0, "start_made_by": "the ideal lattice", "start_angstrom": {"symbols": ["Li", "Ag", "Ag", "Ag", "Ag", "Ag", "Ag", "Ag", "Ag", "Ag", "Ag", "Ag", "Ag", "Ag", "Ag", "Ag", "Ag", "Ag", "Ag", "Ag", "Ag", "Ag", "Ag", "Ag"], "cell": [[5.794033, 0.0, -0.0], [2.897016, 5.01778, -0.0], [-1.448508, 0.836297, 14.192424]], "positions": [[0.0, 0.0, 0.0], [1.448508, 2.50889, -0.0], [2.897016, 0.0, -0.0], [4.345525, 2.50889, -0.0], [1.448508, 0.836297, 2.365404], [2.897016, 3.345186, 2.365404], [4.345525, 0.836297, 2.365404], [5.794033, 3.345186, 2.365404], [2.897016, 1.672593, 4.730808], [4.345525, 4.181483, 4.730808], [5.794033, 1.672593, 4.730808], [7.242541, 4.181483, 4.730808], [4.345525, 2.50889, 7.096212], [5.794033, 5.01778, 7.096212], [1.448508, 2.50889, 7.096212], [2.897016, 5.01778, 7.096212], [5.794033, 3.345186, 9.461616], [4.345525, 0.836297, 9.461616], [2.897016, 3.345186, 9.461616], [1.448508, 0.836297, 9.461616], [1.448508, 4.181483, 11.82702], [0.0, 1.672593, 11.82702], [4.345525, 4.181483, 11.82702], [2.897016, 1.672593, 11.82702]]}, "relaxed_by_dft_angstrom": {"symbols": ["Li", "Ag", "Ag", "Ag", "Ag", "Ag", "Ag", "Ag", "Ag", "Ag", "Ag", "Ag", "Ag", "Ag", "Ag", "Ag", "Ag", "Ag", "Ag", "Ag", "Ag", "Ag", "Ag", "Ag"], "cell": [[5.794033, 0.0, 0.0], [2.897016, 5.01778, 0.0], [-1.448508, 0.836297, 14.192424]], "positions": [[-9.8e-05, 5.6e-05, 0.00142], [1.450998, 2.507452, 0.004086], [2.896924, 0.003, 0.003283], [4.34288, 2.50747, 0.003283], [1.440855, 0.831483, 2.346235], [2.897358, 3.354221, 2.346235], [4.353245, 0.831839, 2.346291], [5.793587, 3.345444, 2.343833], [2.896725, 1.672761, 4.732161], [4.34622, 4.181081, 4.722451], [5.794363, 1.673595, 4.719784], [7.241838, 4.180696, 4.719784], [4.346539, 2.508124, 7.095343], [5.795203, 5.017284, 7.095343], [1.447462, 2.509494, 7.096615], [2.89586, 5.018447, 7.092436], [5.793626, 3.345422, 9.464855], [4.345609, 0.836248, 9.471743], [2.897389, 3.345496, 9.464015], [1.448427, 0.83582, 9.464015], [1.44847, 4.188764, 11.848553], [-0.006324, 1.668986, 11.848553], [4.345777, 4.181338, 11.845494], [2.903524, 1.668836, 11.84843]]}}, {"cell": "close-packed stack, one Li in layer 2 from a fault", "k_mesh": [15, 15, 5], "energy_eV": -175096.16597880516, "stress_GPa": [[0.1017, -0.0003, 0.0188], [-0.0003, 0.1013, -0.0108], [0.0188, -0.0108, -0.219]], "total_site_moment_bohr_magnetons": 0.0, "start_made_by": "the ideal lattice", "start_angstrom": {"symbols": ["Ag", "Ag", "Ag", "Ag", "Li", "Ag", "Ag", "Ag", "Ag", "Ag", "Ag", "Ag", "Ag", "Ag", "Ag", "Ag", "Ag", "Ag", "Ag", "Ag", "Ag", "Ag", "Ag", "Ag"], "cell": [[5.794033, 0.0, -0.0], [2.897016, 5.01778, -0.0], [-1.448508, 0.836297, 14.192424]], "positions": [[0.0, 0.0, 0.0], [1.448508, 2.50889, -0.0], [2.897016, 0.0, -0.0], [4.345525, 2.50889, -0.0], [1.448508, 0.836297, 2.365404], [2.897016, 3.345186, 2.365404], [4.345525, 0.836297, 2.365404], [5.794033, 3.345186, 2.365404], [2.897016, 1.672593, 4.730808], [4.345525, 4.181483, 4.730808], [5.794033, 1.672593, 4.730808], [7.242541, 4.181483, 4.730808], [4.345525, 2.50889, 7.096212], [5.794033, 5.01778, 7.096212], [1.448508, 2.50889, 7.096212], [2.897016, 5.01778, 7.096212], [5.794033, 3.345186, 9.461616], [4.345525, 0.836297, 9.461616], [2.897016, 3.345186, 9.461616], [1.448508, 0.836297, 9.461616], [1.448508, 4.181483, 11.82702], [0.0, 1.672593, 11.82702], [4.345525, 4.181483, 11.82702], [2.897016, 1.672593, 11.82702]]}, "relaxed_by_dft_angstrom": {"symbols": ["Ag", "Ag", "Ag", "Ag", "Li", "Ag", "Ag", "Ag", "Ag", "Ag", "Ag", "Ag", "Ag", "Ag", "Ag", "Ag", "Ag", "Ag", "Ag", "Ag", "Ag", "Ag", "Ag", "Ag"], "cell": [[5.794033, 0.0, 0.0], [2.897016, 5.01778, 0.0], [-1.448508, 0.836297, 14.192424]], "positions": [[0.005393, 0.003381, 0.026391], [1.448276, 2.502529, 0.026391], [2.8914, 0.003243, 0.025527], [4.345603, 2.508844, 0.020134], [1.448496, 0.836304, 2.368874], [2.897295, 3.345026, 2.370112], [4.345255, 0.836786, 2.369805], [5.793474, 3.345175, 2.369805], [2.890579, 1.668601, 4.710824], [4.345763, 4.189054, 4.710824], [5.80049, 1.668865, 4.710269], [7.242205, 4.181677, 4.711538], [4.345828, 2.508715, 7.096383], [5.794322, 5.017613, 7.086569], [1.448349, 2.509054, 7.083168], [2.896794, 5.017835, 7.083168], [5.795353, 3.344424, 9.458891], [4.346846, 0.835534, 9.458891], [2.895785, 3.345898, 9.454437], [1.447354, 0.836963, 9.456272], [1.449071, 4.181158, 11.830291], [8.6e-05, 1.672544, 11.838727], [4.345243, 4.181108, 11.828474], [2.897201, 1.673025, 11.828474]]}}, {"cell": "close-packed stack, one Li in layer 3 from a fault", "k_mesh": [15, 15, 5], "energy_eV": -175096.165792691, "stress_GPa": [[0.1069, -0.0004, 0.0189], [-0.0004, 0.1064, -0.0109], [0.0189, -0.0109, -0.2222]], "total_site_moment_bohr_magnetons": 0.0, "start_made_by": "the ideal lattice", "start_angstrom": {"symbols": ["Ag", "Ag", "Ag", "Ag", "Ag", "Ag", "Ag", "Ag", "Li", "Ag", "Ag", "Ag", "Ag", "Ag", "Ag", "Ag", "Ag", "Ag", "Ag", "Ag", "Ag", "Ag", "Ag", "Ag"], "cell": [[5.794033, 0.0, -0.0], [2.897016, 5.01778, -0.0], [-1.448508, 0.836297, 14.192424]], "positions": [[0.0, 0.0, 0.0], [1.448508, 2.50889, -0.0], [2.897016, 0.0, -0.0], [4.345525, 2.50889, -0.0], [1.448508, 0.836297, 2.365404], [2.897016, 3.345186, 2.365404], [4.345525, 0.836297, 2.365404], [5.794033, 3.345186, 2.365404], [2.897016, 1.672593, 4.730808], [4.345525, 4.181483, 4.730808], [5.794033, 1.672593, 4.730808], [7.242541, 4.181483, 4.730808], [4.345525, 2.50889, 7.096212], [5.794033, 5.01778, 7.096212], [1.448508, 2.50889, 7.096212], [2.897016, 5.01778, 7.096212], [5.794033, 3.345186, 9.461616], [4.345525, 0.836297, 9.461616], [2.897016, 3.345186, 9.461616], [1.448508, 0.836297, 9.461616], [1.448508, 4.181483, 11.82702], [0.0, 1.672593, 11.82702], [4.345525, 4.181483, 11.82702], [2.897016, 1.672593, 11.82702]]}, "relaxed_by_dft_angstrom": {"symbols": ["Ag", "Ag", "Ag", "Ag", "Ag", "Ag", "Ag", "Ag", "Li", "Ag", "Ag", "Ag", "Ag", "Ag", "Ag", "Ag", "Ag", "Ag", "Ag", "Ag", "Ag", "Ag", "Ag", "Ag"], "cell": [[5.794033, 0.0, 0.0], [2.897016, 5.01778, 0.0], [-1.448508, 0.836297, 14.192424]], "positions": [[-0.000275, 0.000158, 0.000836], [1.448429, 2.508935, 0.012589], [2.897047, 0.000125, 0.014314], [4.345431, 2.5088, 0.014314], [1.454763, 0.840176, 2.391553], [2.896784, 3.33783, 2.391553], [4.339084, 0.840015, 2.391511], [5.794157, 3.345115, 2.390687], [2.89698, 1.672614, 4.732759], [4.345504, 4.181495, 4.732232], [5.793981, 1.672623, 4.732288], [7.242489, 4.181513, 4.732288], [4.339233, 2.505018, 7.07319], [5.79424, 5.025165, 7.07319], [1.454903, 2.505198, 7.073226], [2.896837, 5.017883, 7.07387], [5.79381, 3.345315, 9.459081], [4.34579, 0.836144, 9.447953], [2.897327, 3.345586, 9.445783], [1.448318, 0.835828, 9.445783], [1.449917, 4.180312, 11.823731], [0.001719, 1.671959, 11.823731], [4.344362, 4.182154, 11.826233], [2.895628, 1.673395, 11.821542]]}}], "run_times": ["r²SCAN equation of state in the DFT code (1 atoms): 14 s on 16 vCPUs (Intel Xeon).", "vibrations with the learned potential PET-OMat (108 atoms): 63 s on 16 vCPUs (Intel Xeon).", "search for sites, and vibrations, with the learned potential PET-OMat (108 atoms): 115 s on 16 vCPUs (AMD EPYC).", "r²SCAN relaxation, 4 runs (24 to 108 atoms): 33 to 198 s each on 16 vCPUs (AMD EPYC).", "r²SCAN relaxation, 4 runs (24 atoms): 87 to 329 s each on 60 vCPUs (AMD EPYC).", "search for states of lower symmetry with the learned potential PET-OMat (24 atoms): 15 s on 16 vCPUs (AMD EPYC)."]}